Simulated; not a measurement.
{"formula": "Sr5Al5Bi", "space_group": "P-6m2", "property": "plasma frequency and Fermi velocity", "method": {"name": "r²SCAN", "program": "The DFT code and BoltzTraP2 26.3.1", "known_error": "In our tests on 28 metals, its plasma frequencies missed the measured ones by 13% in the median and were mostly too high, most of all in the magnets Fe and FeSn, at 1.7 and 2.6 times the measured."}, "notes": ["BoltzTraP2 interpolated the bands from 364 irreducible k-points. The sums over the Fermi surface are at 300 K, without spin–orbit coupling. The plasma frequency is Drude's, unscreened. All electrons are taken to have one mean free path λ, which isn't calculated. Correlations that make electrons heavier are left out."], "caution": "Some of these results are doubtful; see the notes after them.", "values": {"plasma_frequency_eV": 0.8, "rms_fermi_velocity_1e5_m_per_s": 3.2, "resistivity_times_mean_free_path_1e-16_ohm_m2": 264, "lowest_plasma_frequency_eV": 0.77, "highest_plasma_frequency_eV": 0.87, "resistivity_times_mean_free_path_along_best_axis_1e-16_ohm_m2": 233, "resistivity_times_mean_free_path_along_worst_axis_1e-16_ohm_m2": 282}, "structure": {"cell": {"a": 5.848, "c": 10.85}, "sites": [["Sr", "1a", 0, 0, 0], ["Sr", "2h", "1/3", "2/3", 0.3284], ["Sr", "2i", "2/3", "1/3", 0.2109], ["Al", "2g", 0, 0, 0.3085], ["Al", "3k", 0.8266, 0.1734, 0.5], ["Bi", "1c", "1/3", "2/3", 0]], "relaxed_in": "r²SCAN", "starting_structure": "a calculated one, made by putting other elements into a structure from the Materials Project or the Crystallography Open Database and relaxing it with the learned potential PET-OMat"}, "ground_state": {"method": "r²SCAN", "program": "dft", "energy_above_hull_meV_per_atom": 9, "magnetic_order": "none"}, "notes_on_the_results": {"notes": ["The plasma frequency is 0.77 eV in the ab plane and 0.87 along c, with a root mean square of 0.80. On their own k-mesh, these sums have 0.071 states per eV and atom at the Fermi level.", "The resistivity times λ is 282 × 10⁻¹⁶ Ω m² in the ab plane and 233 along c, with a harmonic mean of 264.", "In this method it has few carriers, whose number rests on a slight overlap of the bands, so these figures are only rough."]}, "run_times": {"this_property": ["r²SCAN single point with band energies (11 atoms, 196 k-points, bands at 30 k-points): 25 s on 4 vCPUs (AMD EPYC).", "r²SCAN single point with band energies, 6 runs (11 atoms, 196 k-points): from 11 s (bands at 64 k-points) to 26 s (bands at 320 k-points) on 16 vCPUs (AMD EPYC), summing to 1.8 min.", "BoltzTraP2, band interpolation and Boltzmann transport, 4 runs (11 atoms, 5 bands): from 2 s (30 irreducible k-points) to 3 s (364 irreducible k-points) on 4 vCPUs (Intel Xeon), summing to 10 s.", "Together these used 31 vCPU-minutes."]}}